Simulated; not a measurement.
{"formula": "NpZn3As3", "space_group": "R-3", "property": "relaxed structure and formation energy", "method": {"name": "r²SCAN", "program": "dft", "known_error": "On compounds of Pa to Cm in our tests, with or without rVV10, it missed over 50 measured formation enthalpies by 0.07 to 0.08 eV per atom and 147 volumes by 2.2% on average."}, "notes": ["A learned potential took the relaxation's first steps, and DFT finished it. No distortion of lower symmetry was looked for, except any that an order of spins or orbitals brings, so the crystal may be unstable against one.", "The values with spin–orbit coupling rest on a further run, with no atom moved and the spins started along c. All the others leave it out. With Pa to Cm we haven't tested the coupling's effect on the formation energy against measurement, and it can differ much between functionals and between programs.", "The hull is built from a list of measured and predicted phases of these elements, in the same method. Most of those were relaxed by a learned potential and then loosely by DFT, which in a few left the potential's cell as it was.", "In our tests the cohesive energies of Th to Cm missed by up to 1 eV per atom.", "Our list of phases has no other structure of this formula, so none was compared.", "A partly filled 5f shell has several states in r²SCAN, and a calculation can end in one that is up to 0.1 eV per atom above the lowest, with another gap and another ranking of the magnetic orders.", "The moments on neptunium are the spins alone, without the orbital moment, which opposes the spin and is usually as large or larger. The real moments on neptunium, and their order, may be quite different, or they may vanish.", "Neptunium has no stable isotope, so this crystal is radioactive.", "Its two gaps alone don't show whether spin–orbit coupling has inverted the bands.", "With spin–orbit coupling a gap in r²SCAN is usually too narrow, unless the bands are inverted, so it needn't be nearer the real one than the gap without.", "r²SCAN can choose the wrong magnetic order, or give one to a crystal that really has none."], "caution": "Some of these results are doubtful; see the notes after them.", "structure": {"cell": {"a": 7.167, "c": 20.678}, "sites": [["Np", "6c", 0, 0, 0.1662], ["Zn", "18f", -0.0029, 0.3324, 0.2889], ["As", "18f", -0.0017, 0.6638, 0.9186]], "relaxed_in": "r²SCAN", "before_relaxation": {"source": "a guess, made by putting other elements into another crystal's structure, and relaxing or resizing it with learned potentials", "space_group": "R-3", "cell": {"a": 7.194, "c": 20.503}, "sites": [["Np", "6c", 0, 0, 0.166], ["Zn", "18f", 0.0003, 0.3364, 0.2885], ["As", "18f", 0.0007, 0.6654, 0.9185]]}}, "values": {"formation_energy_eV_per_atom": -0.601, "energy_above_hull_meV_per_atom": 0, "cohesive_energy_eV_per_atom": 3.09, "band_gap_eV": 0.33, "gap_is_direct": false, "least_direct_gap_eV": 0.72, "density_g_per_cm3": 7.13, "volume_Å3_per_atom": 21.9, "magnetic_order": "ferromagnetic", "kind_of_order_is_decided_in_this_method": false, "net_moment_μB_per_formula_unit": 4.0, "formation_energy_with_spin_orbit_eV_per_atom": -0.573, "band_gap_with_spin_orbit_eV": 0.12, "dimensions_of_bonding": 3, "is_polar": false, "nearest_neighbours_Å": {"Zn–As": 2.5, "Np–As": 2.98}, "neighbours": {"Np": "6 As at 2.98 Å and 6 Zn (3 at 3.46 and 3 at 3.49 Å) [NpAs₆ octahedron]", "Zn": "4 As (1 at 2.50, 2 at 2.51 and 1 at 2.60 Å), 3 Zn (2 at 3.00 and 1 at 3.04 Å) and 2 Np at 3.46 and 3.49 Å [ZnAs₄ tetrahedron]", "As": "4 Zn (1 at 2.50, 2 at 2.51 and 1 at 2.60 Å) and 2 Np at 2.98 Å"}, "lowest_mixture_of_other_formulas": [{"formula": "Zn3As2", "space_group": "I4_1/acd", "share_of_atoms": 0.714, "formation_energy_eV_per_atom": -0.221, "structure_is_from": "the Materials Project"}, {"formula": "NpAs", "space_group": "Fm-3m", "share_of_atoms": 0.286, "formation_energy_eV_per_atom": -1.378, "structure_is_from": "the Materials Project"}], "energy_above_that_mixture_meV_per_atom": -50}, "notes_on_the_results": {"notes": ["Through its 6 As, Np shares edges with 3 Np and 6 Zn, and corners with 12 Zn. Through its 4 As, Zn shares edges with 2 Np and 3 Zn, and corners with 4 Np and 6 Zn (Zn–As–Zn 110 to 112°).", "The formation energy is relative to α-Np, hcp Zn and black As (not its usual form).", "The relaxed crystal is itself among the listed phases, one built by analogy with a form of PuZn₃As₃.", "The magnetic order is undecided, since an order that lay near or below parallel spins in rougher runs has no final run on this structure.", "A distortion to a lower symmetry strains the crystal by up to 0.4% and shifts atoms by up to 0.04 Å, which is averaged out in the structure that is given.", "The band gap is indirect, from Γ to the zone-boundary point k = (0, 0.5, 1). Both edges of the gap belong to the majority spin. The least direct gap within one spin lies at the zone-boundary point k = (0.5, 0, 0.5). Here k is in the reciprocal axes of the conventional cell.", "In r²SCAN, a gap as narrow as this crystal's is often half the real one, or less."]}, "run_times": {"relaxation_and_ground_state": ["The learned potential PET-OMat, first guess at the structure, which DFT may not use (14 atoms): 13 s on 4 vCPUs (AMD EPYC).", "r²SCAN single point (14 atoms, 50 k-points, spin-polarised): 2.0 min on 4 vCPUs (Intel Xeon).", "r²SCAN single point, 17 runs (spin-polarised): from 29 s (14 atoms, 200 k-points, light settings) to 27 min (28 atoms, 100 k-points, light settings) on 16 vCPUs (Intel Xeon), summing to 1.7 h.", "r²SCAN relaxation, 2 runs (spin-polarised): 2.3 min (14 atoms, 162 k-points, 6 steps) and 5.7 min (28 atoms, 30 k-points, 5 steps) on 16 vCPUs.", "r²SCAN single point with band energies, 4 runs (14 atoms, spin-polarised): from 64 s (48 k-points, bands at 15 k-points) to 7.2 min (168 k-points, bands at 89 k-points) on 16 vCPUs (Intel Xeon), summing to 15 min.", "r²SCAN+SOC single point with band energies, 2 runs (14 atoms, 48 k-points): 27 min (bands at 15 k-points) and 52 min (with a search for the band edges over many further k-points) on 16 vCPUs (Intel Xeon).", "Together these used 54 vCPU-hours."]}}